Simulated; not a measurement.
{"material": "Fm-3m Pt(110) on Im-3m W(110)", "family": "joints between two conductors", "design": {"substrate": "W", "film": "Pt", "fit": 1}, "method": "One abrupt interface between two stoichiometric slabs in vacuum, at 0 K, with the film strained to the substrate. Indices are on the axes of each space group's standard setting. Each crystal was relaxed beforehand in r²SCAN+rVV10 in VASP. The learned potential PET-MAD ranked its faces and endings, and with D3 chose the arrangement, and but for magnetic metals and some other magnets set the film's thinning and inner displacements and each slab's far face, which DFT holds as they are. r²SCAN+rVV10 in our DFT code (PAW, 480 eV, dipole correction) relaxed up to 6 Å on each side of the interface, and the same atoms of each slab alone, for up to three pairs of endings. The values are those of the pair with the highest work of separation less the cost of its two cuts, which is the potential's less what the bare slabs gain in DFT.", "check_against_measurements": {"summary": "The works were compared with published values for 30 pairs. The 6 pairs of solid elements, whose values rest on estimated surface energies, were 0.27 J/m² off (root mean square), but the 24 of a metal on a carbide, nitride or boride, mostly measured as liquid drops and then raised by 28% (the median by which the solid metals' calculated surface energies exceed their liquids' measured surface tensions), were 1.3 J/m² too high on average, and their differences hardly beat predicting none (1.15 against 1.26 J/m²). The work functions of 41 faces, nearly all of elements, were 0.31 eV off, and 0.11 eV too low on average. Works between other compounds, and the distance, are unchecked. About a fifth of the library was added after this comparison: most of its magnets, ordered alloys and semimetals, every crystal of over 24 atoms, and those with Pr, Nd or a noble gas.", "properties": {"work of separation": {"bar": "missed, with an error in a change of 1.18 J/m², against a bar of 0.45 and 1.44 for predicting no change", "least_change_taken_as_resolved": "1.45 J/m²"}, "contact potential": {"bar": "missed, with an error in a change of 0.41 eV, against a bar of 0.30 and 0.82 for predicting no change", "least_change_taken_as_resolved": "0.45 eV"}}}, "warnings": ["Nothing tests how far the two crystals would react in time, or whether this interface could be grown. Other faces, endings or oxygen contents can give very different values."], "substrate": {"formula": "W", "space_group": "Im-3m", "lattice_lengths_A": [3.159, 3.159, 3.159], "face": "(110)", "cells_in_the_ending": 1, "outer_planes_before_relaxing": "W, W at 2.2 Å", "bare_work_function_eV": 4.98}, "film": {"formula": "Pt", "space_group": "Fm-3m", "lattice_lengths_A": [3.935, 3.935, 3.935], "face": "(110)", "cells_in_the_ending": 1, "outer_planes_before_relaxing": "Pt, Pt at 1.4 Å, Pt at 2.8 Å", "note": "The lattice lengths are the unstrained crystal's, and the bare levels the strained film's.", "bare_work_function_eV": 5.49}, "fit": "2 cells of Pt(110) on 3 of W(110), with [1-10] along [1-1-1], in 21.2 Å² and 36 atoms; the film is strained by −1.7% and −1.7% in the plane and +3.1% along its normal", "values": {"work_of_separation_J_per_m2": 5.53, "shortest_distance_across_A": 2.56, "contact_potential_eV": 0.51}, "standard_errors": {}, "definitions": {"work_of_separation_J_per_m2": "The energy to part the interface into two relaxed slabs, with the film still strained.", "shortest_distance_across_A": "The shortest distance between an atom of the substrate and one of the film.", "contact_potential_eV": "The film's work function less the substrate's, on the bare faces that join."}, "search": ["the learned potential PET-MAD, with D3's dispersion, relaxed 32 placings, and has a work of separation of 5.68 J/m² for this one"], "other_endings": [], "bonding": "shortest distance across 2.56 Å (Pt–W, the film's atom first); contacts within 1.17 times their covalent radii and 0.7 Å of both atoms' shortest: Pt–W 28.3 per nm² at 2.56–2.75 Å", "structure": {"cell_A": [[2.736, 0.0, 0.0], [0.0, 7.738, 0.0], [0.0, 0.0, 38.4]], "symbols": "W W W W W W W W W W W W W W W W W W Pt Pt Pt Pt Pt Pt Pt Pt Pt Pt Pt Pt Pt Pt Pt Pt Pt Pt", "substrate_atoms": 18, "positions_from_the_learned_potential_A": [[0.91, 1.29, 6.96], [0.0, 0.0, 9.11], [0.91, 1.29, 11.34], [2.74, 0.0, 13.58], [0.9, 1.29, 15.83], [2.73, 0.0, 18.07], [0.0, 3.87, 6.96], [1.82, 2.58, 9.11], [0.0, 3.87, 11.34], [1.82, 2.58, 13.57], [2.73, 3.87, 15.77], [1.76, 2.61, 17.97], [1.82, 6.45, 6.96], [0.91, 5.16, 9.11], [1.82, 6.45, 11.34], [0.91, 5.16, 13.57], [1.84, 6.45, 15.83], [0.98, 5.14, 17.98], [0.0, 5.8, 31.44], [1.37, 3.86, 30.19], [2.73, 5.8, 28.69], [1.36, 3.86, 27.25], [2.73, 5.8, 25.84], [1.36, 3.86, 24.38], [2.71, 5.74, 22.95], [1.36, 3.87, 21.4], [2.51, 5.92, 20.09], [0.0, 1.93, 31.44], [1.37, 7.73, 30.19], [2.73, 1.93, 28.69], [1.36, 7.73, 27.25], [2.73, 1.93, 25.84], [1.36, 7.73, 24.41], [0.01, 1.99, 22.94], [1.36, 7.73, 21.67], [0.23, 1.81, 20.09]], "relaxed_positions_A": [[0.91, 1.29, 6.96], [0.0, 0.0, 9.11], [0.91, 1.29, 11.34], [2.74, -0.0, 13.57], [0.9, 1.29, 15.82], [2.73, -0.0, 18.1], [0.0, 3.87, 6.96], [1.82, 2.58, 9.11], [0.0, 3.87, 11.34], [1.82, 2.57, 13.57], [2.74, 3.87, 15.76], [1.75, 2.6, 17.97], [1.82, 6.45, 6.96], [0.91, 5.16, 9.11], [1.82, 6.45, 11.34], [0.91, 5.17, 13.57], [1.84, 6.45, 15.82], [0.98, 5.14, 17.97], [0.01, 5.8, 31.41], [1.37, 3.87, 30.16], [2.74, 5.8, 28.65], [1.37, 3.87, 27.22], [2.73, 5.8, 25.81], [1.37, 3.87, 24.38], [2.73, 5.76, 22.96], [1.37, 3.87, 21.47], [2.52, 5.88, 20.11], [0.01, 1.93, 31.41], [1.37, 7.74, 30.16], [2.74, 1.93, 28.65], [1.37, 7.74, 27.22], [2.73, 1.93, 25.81], [1.37, 7.74, 24.39], [-0.0, 1.97, 22.96], [1.37, 7.74, 21.63], [0.21, 1.85, 20.11]], "largest_force_eV_per_A": 0.009}, "run_times": ["structure search with the learned potential PET-MAD and D3 (36 atoms): 57 s on 16 vCPUs (AMD EPYC).", "r²SCAN+rVV10 relaxation of a slab in our DFT code, 3 runs (18 to 36 atoms): 28 to 56 s each on 16 vCPUs (AMD EPYC, Intel Xeon).", "r²SCAN+rVV10 single point of a slab in our DFT code, 3 runs (18 to 36 atoms): 17 to 56 s each on 16 vCPUs (AMD EPYC)."]}